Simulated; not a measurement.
{"formula": "FeTaO4", "space_group": "Pbcn", "property": "relaxed structure and formation energy", "method": {"name": "r²SCAN+U (U = 2.5 eV on Fe)", "program": "dft", "known_error": "On oxides and halides with a U in our tests, it missed measured formation enthalpies by 0.03 eV per atom and volumes by 1% on average. Its competing phases and elements may have used any of our builds. Put on one zero, their energies agreed within 0.13 meV per atom in nine of ten, but about one magnetic run in fifty ended in another state."}, "notes": ["A learned potential took the relaxation's first steps, and DFT finished it. No distortion of lower symmetry was looked for, except any that an order of spins or orbitals brings, so the crystal may be unstable against one.", "The values with spin–orbit coupling rest on a further run, with no atom moved and the spins started along c. All the others leave it out.", "The hull is built from a list of measured and predicted phases of these elements, in the same method. Most of those were relaxed by a learned potential and then loosely by DFT, which in a few left the potential's cell as it was.", "The energies of the metals with a U, and of O₂, F₂ and Cl₂, each have a shift that is fitted to measured formation enthalpies.", "A label such as O1 counts that element's sites, in the structure's order.", "The formation energy is relative to Fe's fitted energy, bcc Ta and O₂'s fitted energy.", "In our tests on oxides, the gap in r²SCAN with a U missed measured ones by 0.5 eV on average, and was about as often too wide as too narrow.", "r²SCAN+U can choose the wrong magnetic order, or give one to a crystal that really has none."], "values": {"formation_energy_eV_per_atom": -2.581, "energy_above_hull_meV_per_atom": 10, "band_gap_eV": 2.5, "gap_is_direct": false, "least_direct_gap_eV": 2.61, "density_g_per_cm3": 7.53, "volume_Å3_per_atom": 11.05, "magnetic_order": "antiferromagnetic", "kind_of_order_is_decided_in_this_method": true, "net_moment_μB_per_formula_unit": 0.0, "formation_energy_with_spin_orbit_eV_per_atom": -2.579, "band_gap_with_spin_orbit_eV": 2.49, "dimensions_of_bonding": 3, "is_polar": false, "nearest_neighbours_Å": {"Ta–O": 1.9, "Fe–O": 2.02}, "neighbours": {"Fe": "6 O (2 at 2.02, 2 at 2.03 and 2 at 2.05 Å) [FeO₆ octahedron, angles 79 to 101°]", "Ta": "6 O (2 at 1.90, 2 at 1.96 and 2 at 2.12 Å) [TaO₆ octahedron, uneven bonds, angles 78 to 105°]", "O1": "1 Ta at 1.96 Å and 2 Fe at 2.02 and 2.05 Å", "O2": "2 Ta at 1.90 and 2.12 Å and 1 Fe at 2.03 Å"}, "shortest_distances_of_other_pairs_Å": {"Fe–Ta": 3.14, "Fe–Fe": 3.66, "Ta–Ta": 3.66}, "lowest_mixture_of_other_formulas": [{"formula": "Ta2O5", "space_group": "C2/c", "share_of_atoms": 0.583, "formation_energy_eV_per_atom": -3.196, "structure_is_by_analogy": true}, {"formula": "Fe2O3", "space_group": "R-3c", "share_of_atoms": 0.417, "formation_energy_eV_per_atom": -1.703, "structure_is_from": "the Materials Project"}], "energy_above_that_mixture_meV_per_atom": -7}, "structure": {"cell": {"a": 4.678, "b": 5.633, "c": 10.066}, "sites": [["Fe", "4a", 0, 0, 0], ["Ta", "4c", 0, 0.332, 0.25], ["O", "8d", 0.2126, 0.2712, 0.0856], ["O", "8d", 0.2276, 0.0381, 0.3293]], "relaxed_in": "r²SCAN+U (U = 2.5 eV on Fe)", "before_relaxation": {"source": "a calculated one from the Alexandria database", "space_group": "Pbcn", "cell": {"a": 4.726, "b": 5.693, "c": 10.175}, "sites": [["Fe", "4a", 0, 0, 0], ["Ta", "4c", 0, 0.3318, 0.25], ["O", "8d", 0.2114, 0.2707, 0.0864], ["O", "8d", 0.2272, 0.037, 0.3297]]}}, "notes_on_the_results": {"notes": ["Through its 6 O, Fe shares edges with 2 Ta, and corners with 4 Fe (Fe–O–Fe 128°) and 4 Ta. Through its 6 O, Ta shares edges with 2 Fe, and corners with 4 Fe and 4 Ta (Ta–O–Ta 131°).", "The crystal lies 10 meV per atom above another structure of this formula, one from the Materials Project in space group P2/c. That structure has a formation energy of −2.592 eV per atom and 10.9 Å³ per atom, and is listed with 12 atoms in its primitive cell. On its own mesh of k-points, that structure's gap is 2.8 eV in r²SCAN+U (a full calculation may find another magnetic order, and a gap that differs by about 1 eV).", "Occupations of the d shells' natural orbitals, out of 1 for each spin, with U = 2.5 eV on Fe: Fe, majority 1.00 × 2, 0.99 × 3 and minority 0.27, 0.23, 0.10, 0.08, 0.07.", "The band gap is indirect, from the zone-boundary point k = (0.5, 0, 0) to Γ. The least direct gap lies at the zone-boundary point k = (0.5, 0, 0). Here k is in the reciprocal axes of the conventional cell."]}, "run_times": {"relaxation_and_ground_state": ["The learned potential PET-OMat, first guess at the structure, which DFT may not use (24 atoms): 13 s on 4 vCPUs (AMD EPYC).", "r²SCAN+U single point, 9 runs (24 atoms): from 11 s (40 k-points, light settings) to 40 s (40 k-points, spin-polarised) on 4 vCPUs, summing to 2.9 min.", "r²SCAN+U single point, 14 runs (spin-polarised): from 9 s (24 atoms, 40 k-points, light settings) to 31 s (48 atoms, 24 k-points, light settings) on 16 vCPUs, summing to 5.0 min.", "r²SCAN+U relaxation, 3 runs (24 atoms, spin-polarised): from 13 s (40 k-points, 5 steps) to 25 s (80 k-points, 7 steps) on 16 vCPUs (AMD EPYC), summing to 56 s.", "r²SCAN+U search for the lowest filling of the orbitals (24 atoms, 18 k-points, spin-polarised, light settings): 43 s on 4 vCPUs (AMD EPYC).", "r²SCAN+U single point with band energies, 3 runs (24 atoms, spin-polarised): from 10 s (24 k-points, bands at 16 k-points) to 32 s (150 k-points, bands at 104 k-points) on 16 vCPUs (AMD EPYC), summing to 66 s.", "r²SCAN+U+SOC single point with band energies (24 atoms, 24 k-points, bands at 16 k-points): 19 s on 16 vCPUs (AMD EPYC).", "Together these used 2.2 vCPU-hours."]}}